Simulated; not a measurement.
{"formula": "CaMgSi", "space_group": "F-43m", "property": "relaxed structure and formation energy", "method": {"name": "r²SCAN", "program": "dft", "known_error": "On alloys and other crystals with few anions or none in our tests, it missed measured formation enthalpies by 0.05 eV per atom and volumes by 1.5% on average. Its competing phases and elements may have used any of our builds. Put on one zero, their energies agreed within 0.13 meV per atom in nine of ten, but about one magnetic run in fifty ended in another state."}, "notes": ["A learned potential took the relaxation's first steps, and DFT finished it. No distortion of lower symmetry was looked for, except any that an order of spins or orbitals brings, so the crystal may be unstable against one.", "The hull is built from a list of measured and predicted phases of these elements, in the same method. Most of those were relaxed by a learned potential and then loosely by DFT, which in a few left the potential's cell as it was.", "The formation energy is relative to fcc Ca, hcp Mg and diamond Si."], "values": {"formation_energy_eV_per_atom": -0.412, "energy_above_hull_meV_per_atom": 91, "cohesive_energy_eV_per_atom": 3.23, "band_gap_eV": 0.9, "gap_is_direct": false, "least_direct_gap_eV": 1.42, "density_g_per_cm3": 2.01, "volume_Å3_per_atom": 25.47, "magnetic_order": "none", "dimensions_of_bonding": 3, "is_polar": false, "nearest_neighbours_Å": {"Ca–Si": 2.92, "Mg–Si": 2.92}, "neighbours": {"Ca": "4 Si at 2.92 Å and 6 Mg at 3.37 Å", "Mg": "4 Si at 2.92 Å and 6 Ca at 3.37 Å", "Si": "4 Mg at 2.92 Å and 4 Ca at 2.92 Å"}, "lowest_mixture_of_other_formulas": [{"formula": "Ca3Mg4Si4", "space_group": "Immm", "share_of_atoms": 0.611, "formation_energy_eV_per_atom": -0.426, "structure_is_from": "Alexandria"}, {"formula": "Ca11Mg2Si10", "space_group": "C2/m", "share_of_atoms": 0.256, "formation_energy_eV_per_atom": -0.569, "structure_is_by_analogy": true}, {"formula": "CaMg2", "space_group": "P6_3/mmc", "share_of_atoms": 0.133, "formation_energy_eV_per_atom": -0.131, "structure_is_from": "the Materials Project"}], "energy_above_that_mixture_meV_per_atom": 11}, "measured": ["Measured on CaMgSi (Pnma): band gap 0.26 eV (photoemission).", "Measured on CaMgSi (Pnma): volume 22.93 Å³/atom (296 K, diffraction).", "Measured on CaMgSi (Pnma): volume 22.68 Å³/atom (100 K, diffraction)."], "structure": {"cell": {"a": 6.736}, "sites": [["Ca", "4a", 0, 0, 0], ["Mg", "4b", 0.5, 0.5, 0.5], ["Si", "4c", 0.25, 0.25, 0.25]], "relaxed_in": "r²SCAN", "before_relaxation": {"source": "a calculated one from the Open Quantum Materials Database", "space_group": "F-43m", "cell": {"a": 6.741}, "sites": [["Ca", "4a", 0, 0, 0], ["Mg", "4b", 0.5, 0.5, 0.5], ["Si", "4c", 0.25, 0.25, 0.25]]}}, "notes_on_the_results": {"notes": ["The crystal lies 91 meV per atom above another structure of this formula, a measured one (COD 4000954) in space group Pnma. That structure has a formation energy of −0.503 eV per atom and 22.8 Å³ per atom, and is listed with 12 atoms in its primitive cell. On its own mesh of k-points, that structure's gap is 0.1 eV in r²SCAN (a full calculation, which looks between those k-points, may find it up to 1 eV narrower, or closed).", "No moments survive from a start with parallel spins.", "The band gap is indirect, from a point near k = (0.22, 0.22, 0) to X. The least direct gap lies at X. Here k is in the reciprocal axes of the conventional cell.", "At its size, the gap in r²SCAN is typically 20 to 40% too narrow, by our tests, and can be under half the real one."]}, "run_times": {"relaxation_and_ground_state": ["The learned potential PET-MAD, first guess at the structure, which DFT may not use (3 atoms): 6 s on 4 vCPUs (AMD EPYC).", "r²SCAN single point, 2 runs (3 atoms): 4 s (5×5×5 k-mesh, spin-polarised) and 6 s (8×8×8 k-mesh) on 4 vCPUs (Intel Xeon).", "r²SCAN relaxation (3 atoms, 5×5×5 k-mesh, 4 steps): 4 s on 4 vCPUs (Intel Xeon).", "r²SCAN single point with band energies, 6 runs (3 atoms, 7×7×7 k-mesh): from 4 s (bands at 12 k-points) to 7 s (bands at 20 k-points) on 4 vCPUs (Intel Xeon), summing to 30 s.", "Together these used 3.3 vCPU-minutes."]}}